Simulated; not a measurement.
{"formula": "Hf2ZrNiPd3As4", "space_group": "Pm", "property": "plasma frequency and Fermi velocity", "method": {"name": "r²SCAN", "program": "The DFT code and BoltzTraP2 26.3.1", "known_error": "In our tests on 28 metals, its plasma frequencies missed the measured ones by 13% in the median and were mostly too high, most of all in the magnets Fe and FeSn, at 1.7 and 2.6 times the measured."}, "notes": ["BoltzTraP2 interpolated the bands from 774 irreducible k-points. The sums over the Fermi surface are at 300 K, without spin–orbit coupling. The plasma frequency is Drude's, unscreened. All electrons are taken to have one mean free path λ, which isn't calculated. Correlations that make electrons heavier are left out."], "caution": "Some of these results are doubtful; see the notes after them.", "structure": {"cell": {"a": 6.552, "b": 3.859, "c": 7.641, "beta": 91.61}, "sites": [["Hf", "1a", 0, 0, 0], ["Hf", "1a", 0.4943, 0, 0.1244], ["Zr", "1b", 0.5684, 0.5, 0.4993], ["Ni", "1b", 0.1893, 0.5, 0.2513], ["Pd", "1a", 0.3966, 0, 0.7455], ["Pd", "1a", 0.8947, 0, 0.3782], ["Pd", "1b", 0.6724, 0.5, 0.8736], ["As", "1a", 0.2801, 0, 0.4236], ["As", "1a", 0.8133, 0, 0.6913], ["As", "1b", 0.2694, 0.5, 0.9415], ["As", "1b", 0.7924, 0.5, 0.1889]], "relaxed_in": "r²SCAN", "starting_structure": "a calculated one from the Open Quantum Materials Database"}, "values": {"plasma_frequency_eV": 1.06, "rms_fermi_velocity_1e5_m_per_s": 3.0, "resistivity_times_mean_free_path_1e-16_ohm_m2": 138, "lowest_plasma_frequency_eV": 0.84, "highest_plasma_frequency_eV": 1.17, "resistivity_times_mean_free_path_along_best_axis_1e-16_ohm_m2": 101, "resistivity_times_mean_free_path_along_worst_axis_1e-16_ohm_m2": 229}, "ground_state": {"method": "r²SCAN", "program": "dft", "energy_above_hull_meV_per_atom": 20, "magnetic_order": "none"}, "notes_on_the_results": {"notes": ["The plasma frequency is 1.17 eV along b, 1.13 at 15° from [101] and 0.84 at 6° from [10−1], with a root mean square of 1.06. On their own k-mesh, these sums have 0.083 states per eV and atom at the Fermi level.", "The resistivity times λ is 101 × 10⁻¹⁶ Ω m² along b, 132 at 16° from [101] and 229 at 7° from [10−1], with a harmonic mean of 138.", "In this method it has few carriers, whose number rests on a slight overlap of the bands, so these figures are only rough."]}, "run_times": {"this_property": ["r²SCAN single point with band energies, 5 runs (11 atoms, 240 k-points): from 24 s (bands at 109 k-points) to 78 s (bands at 774 k-points) on 16 vCPUs, summing to 3.6 min.", "BoltzTraP2, band interpolation and Boltzmann transport, 3 runs (11 atoms, 4 bands): from 2 s (109 irreducible k-points) to 4 s (774 irreducible k-points) on 4 vCPUs (Intel Xeon), summing to 8 s.", "Together these used 58 vCPU-minutes."]}}